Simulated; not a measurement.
{"material": "AlN/Al₀.₆₈₇₅Ga₀.₃₁₂₅N on AlN(0001)", "family": "junctions of wurtzite nitrides and oxides", "design": {"substrate": "AlN", "face": "0001", "first": "AlN", "second": "Al0.6875Ga0.3125N"}, "junction": "AlN/Al₀.₆₈₇₅Ga₀.₃₁₂₅N on AlN(0001)", "substrate": "AlN", "face": "0001", "method": "VASP. Each layer is strained to the substrate's lattice and relaxed in r²SCAN+rVV10. Its band edges are HSE06's, plus the shift that spin–orbit coupling gives the valence edge in r²SCAN. A superlattice of the two, relaxed in r²SCAN, lines them up. An alloy's conduction edge is the centre of its lowest unfolded valley.", "check_against_measurements": {"summary": "Against ten measured wurtzite junctions, all with GaN or ZnO as one side, changes in the barrier for holes were worse than predicting none. That comes from ScAlN on GaN, which missed a second-hand value (Jin et al., 2020, as quoted by Lonergan et al., 2026) by 0.79 eV. Our DFT code gives the same barrier within 0.01, and the cause is unchecked. Scandium was left out of these rules after that was seen. The other nine missed by 0.07 on average, where their measured barriers average only 0.11 and none is over 0.25, so they miss the bar too. Of four barriers for electrons, two came out at about half the measured value, and one at over twice it. Larger barriers are unchecked, and the gaps weren't scored.", "properties": {"barrier for electrons": {"bar": "missed, with only four measured junctions against the six needed, which were 0.18 eV off on barriers that average 0.33", "least_change_taken_as_resolved": "0.35 eV"}, "barrier for holes": {"bar": "missed, with an error in a change of 0.25 eV, or 0.09 without one junction with scandium, where predicting no change has 0.17 and the bar is half of that", "least_change_taken_as_resolved": "0.35 eV"}}, "failed": {"barrier for holes, counting one junction with scandium, which was then left out of the family": "an error in a change of 0.25 eV, against a bar of 0.09 and 0.17 for predicting no change"}}, "limits": "The atoms are at rest and the interfaces abrupt. Each layer is taken as coherent and uniform, whether or not it could be grown so. This method's gaps are mostly too small, by up to about 0.3 eV in cubic III–V compounds, 0.5 in cubic II–VI ones and 0.9 in ZnO, so it can close a narrow gap that is really open. On this polar face the layers' polarisation gives them fields. The barriers are the steps at the interfaces, without those. An alloy's small cell can split its top valence bands without any strain, which lifts its valence edge. The small cell also mixes the valleys, so the conduction edge can lie 0.3 eV above the cell's lowest level, and is then uncertain by about 0.1. The line-up is the mean over two cuts of the alloy's cell, of which the first is shown.", "definition": "A barrier is the step in energy that a carrier meets in passing from the first layer into the second, as the mean of the superlattice's two interfaces. For electrons it is the second layer's conduction edge less the first's, and for holes the first layer's valence edge less the second's.", "barriers_eV": {"HSE06": {"electrons": -0.562, "holes": -0.276}, "HSE06 with spin–orbit coupling": {"electrons": -0.562, "holes": -0.277}}, "alignment_as_calculated": "of type I, with both carriers in the second layer, though its smaller barrier is near enough to zero for the method's error to change the type", "fields_along_0001_in_the_superlattices_layers_MV_per_cm": [2.0, -2.3], "first_layer": {"material": "AlN", "cell": "four atoms", "unstrained_a_by_Vegards_law_A": 3.102, "mean_strain_in_plane_percent": 0.0, "strain_along_growth_axis_percent": 0.0, "mean_tensile_stress_in_plane_GPa": 0.0, "mean_bond_lengths_A": {"Al–N": 1.888}, "band_gap_eV": {"HSE06": 5.637, "HSE06 with spin–orbit coupling": 5.636}, "HSE06_valleys_above_conduction_edge_eV": {"Γ": [-0.0], "U": [0.67, 0.67, 0.67], "K": [0.71], "M": [1.55, 1.55, 1.55]}, "r2SCAN_splitting_of_top_two_valence_bands_eV": 0.223, "structure_before_relaxing": {"cell_A": [[3.102, 0.0, 0.0], [-1.551, 2.686, 0.0], [0.0, 0.0, 4.97]], "symbols": ["Al", "N", "Al", "N"], "positions_A": [[-0.0, 1.791, 1.242], [-0.0, 1.791, 3.106], [1.551, 0.895, 3.728], [1.551, 0.895, 0.621]]}, "structure_after_relaxing": {"cell_A": [[3.102, 0.0, 0.0], [-1.551, 2.686, 0.0], [0.0, 0.0, 4.97]], "symbols": ["Al", "N", "Al", "N"], "positions_A": [[0.0, 1.791, 1.226], [-0.0, 1.791, 3.123], [1.551, 0.895, 3.711], [1.551, 0.895, 0.638]]}}, "second_layer": {"material": "Al0.6875Ga0.3125N", "cell": "one special quasirandom structure of 32 atoms", "unstrained_a_by_Vegards_law_A": 3.127, "mean_strain_in_plane_percent": -0.8, "strain_along_growth_axis_percent": 0.57, "mean_tensile_stress_in_plane_GPa": -3.7, "mean_bond_lengths_A": {"Al–N": 1.884, "Ga–N": 1.934}, "band_gap_eV": {"HSE06": 4.799, "HSE06 with spin–orbit coupling": 4.797}, "HSE06_valleys_above_conduction_edge_eV": {"Γ": [0.0], "U": [1.1, 1.11, 1.1], "K": [1.39], "M": [1.96, 2.02, 1.96]}, "r2SCAN_splitting_of_top_two_valence_bands_by_strain_and_the_cells_low_symmetry_eV": 0.019, "structure_before_relaxing": {"cell_A": [[6.204, 0.0, 0.0], [-3.102, 5.373, 0.0], [0.0, 0.0, 10.121]], "symbols": ["Al", "N", "Al", "N", "Al", "N", "Ga", "N", "Al", "N", "Al", "N", "Al", "N", "Ga", "N", "Al", "N", "Ga", "N", "Al", "N", "Ga", "N", "Ga", "N", "Al", "N", "Al", "N", "Al", "N"], "positions_A": [[-0.0, 1.791, 1.265], [-0.0, 1.791, 3.163], [1.551, 0.895, 3.795], [1.551, 0.895, 0.633], [-0.0, 1.791, 6.325], [-0.0, 1.791, 8.223], [1.551, 0.895, 8.856], [1.551, 0.895, 5.693], [-1.551, 4.477, 1.265], [-1.551, 4.477, 3.163], [-0.0, 3.582, 3.795], [-0.0, 3.582, 0.633], [-1.551, 4.477, 6.325], [-1.551, 4.477, 8.223], [-0.0, 3.582, 8.856], [-0.0, 3.582, 5.693], [3.102, 1.791, 1.265], [3.102, 1.791, 3.163], [4.653, 0.895, 3.795], [4.653, 0.895, 0.633], [3.102, 1.791, 6.325], [3.102, 1.791, 8.223], [4.653, 0.895, 8.856], [4.653, 0.895, 5.693], [1.551, 4.477, 1.265], [1.551, 4.477, 3.163], [3.102, 3.582, 3.795], [3.102, 3.582, 0.633], [1.551, 4.477, 6.325], [1.551, 4.477, 8.223], [3.102, 3.582, 8.856], [3.102, 3.582, 5.693]]}, "structure_after_relaxing": {"cell_A": [[6.204, 0.0, 0.0], [-3.102, 5.373, 0.0], [0.0, 0.0, 10.129]], "symbols": ["Al", "N", "Al", "N", "Al", "N", "Ga", "N", "Al", "N", "Al", "N", "Al", "N", "Ga", "N", "Al", "N", "Ga", "N", "Al", "N", "Ga", "N", "Ga", "N", "Al", "N", "Al", "N", "Al", "N"], "positions_A": [[0.004, 1.792, 1.281], [0.033, 1.812, 3.172], [1.553, 0.895, 3.788], [1.551, 0.893, 0.696], [0.008, 1.793, 6.298], [0.006, 1.79, 8.177], [1.551, 0.892, 8.864], [1.554, 0.895, 5.687], [-1.556, 4.474, 1.279], [-1.554, 4.476, 3.183], [-0.007, 3.581, 3.801], [-0.036, 3.563, 0.673], [-1.554, 4.478, 6.296], [-1.586, 4.461, 8.188], [-0.005, 3.582, 8.852], [-0.002, 3.583, 5.697], [3.099, 1.799, 1.268], [3.068, 1.815, 3.16], [4.65, 0.903, 3.81], [4.655, 0.934, 0.679], [3.094, 1.796, 6.312], [3.096, 1.83, 8.2], [4.653, 0.898, 8.85], [4.65, 0.896, 5.758], [1.558, 4.471, 1.275], [1.553, 4.438, 3.221], [3.108, 3.579, 3.804], [3.141, 3.563, 0.614], [1.553, 4.468, 6.309], [1.584, 4.455, 8.205], [3.106, 3.581, 8.846], [3.104, 3.58, 5.693]]}}, "superlattice_before_relaxing": {"cell_A": [[6.204, 0.0, 0.0], [-3.102, 5.373, 0.0], [0.0, 0.0, 30.104]], "symbols": ["Al", "N", "Al", "N", "Al", "N", "Al", "N", "Al", "N", "Al", "N", "Al", "N", "Al", "N", "Al", "N", "Al", "N", "Al", "N", "Al", "N", "Al", "N", "Al", "N", "Al", "N", "Al", "N", "Al", "N", "Al", "N", "Al", "N", "Al", "N", "Al", "N", "Al", "N", "Al", "N", "Al", "N", "Al", "N", "Al", "N", "Al", "N", "Ga", "N", "Al", "N", "Al", "N", "Al", "N", "Ga", "N", "Al", "N", "Ga", "N", "Al", "N", "Ga", "N", "Ga", "N", "Al", "N", "Al", "N", "Al", "N", "Al", "N", "Al", "N", "Al", "N", "Al", "N", "Al", "N", "Ga", "N", "Ga", "N", "Al", "N"], "positions_A": [[-0.0, 1.791, 1.226], [-0.0, 1.791, 3.123], [1.551, 0.895, 3.711], [1.551, 0.895, 0.638], [-0.0, 1.791, 6.196], [-0.0, 1.791, 8.093], [1.551, 0.895, 8.681], [1.551, 0.895, 5.608], [-0.0, 1.791, 11.166], [-0.0, 1.791, 13.063], [1.551, 0.895, 13.651], [1.551, 0.895, 10.578], [-1.551, 4.477, 1.226], [-1.551, 4.477, 3.123], [-0.0, 3.582, 3.711], [-0.0, 3.582, 0.638], [-1.551, 4.477, 6.196], [-1.551, 4.477, 8.093], [-0.0, 3.582, 8.681], [-0.0, 3.582, 5.608], [-1.551, 4.477, 11.166], [-1.551, 4.477, 13.063], [-0.0, 3.582, 13.651], [-0.0, 3.582, 10.578], [3.102, 1.791, 1.226], [3.102, 1.791, 3.123], [4.653, 0.895, 3.711], [4.653, 0.895, 0.638], [3.102, 1.791, 6.196], [3.102, 1.791, 8.093], [4.653, 0.895, 8.681], [4.653, 0.895, 5.608], [3.102, 1.791, 11.166], [3.102, 1.791, 13.063], [4.653, 0.895, 13.651], [4.653, 0.895, 10.578], [1.551, 4.477, 1.226], [1.551, 4.477, 3.123], [3.102, 3.582, 3.711], [3.102, 3.582, 0.638], [1.551, 4.477, 6.196], [1.551, 4.477, 8.093], [3.102, 3.582, 8.681], [3.102, 3.582, 5.608], [1.551, 4.477, 11.166], [1.551, 4.477, 13.063], [3.102, 3.582, 13.651], [3.102, 3.582, 10.578], [0.004, 1.792, 16.192], [0.033, 1.812, 18.082], [1.553, 0.895, 18.699], [1.551, 0.893, 15.607], [0.008, 1.793, 21.208], [0.006, 1.79, 23.087], [1.551, 0.892, 23.775], [1.554, 0.895, 20.598], [-1.556, 4.474, 16.19], [-1.554, 4.476, 18.093], [-0.007, 3.581, 18.712], [-0.036, 3.563, 15.584], [-1.554, 4.478, 21.207], [-1.586, 4.461, 23.098], [-0.005, 3.582, 23.763], [-0.002, 3.583, 20.608], [3.099, 1.799, 16.178], [3.068, 1.815, 18.07], [4.65, 0.903, 18.72], [4.655, 0.934, 15.589], [3.094, 1.796, 21.222], [3.096, 1.83, 23.111], [4.653, 0.898, 23.76], [4.65, 0.896, 20.669], [1.558, 4.471, 16.186], [1.553, 4.438, 18.131], [3.108, 3.579, 18.714], [3.141, 3.563, 15.525], [1.553, 4.468, 21.22], [1.584, 4.455, 23.116], [3.106, 3.581, 23.757], [3.104, 3.58, 20.604], [0.004, 1.792, 26.321], [0.033, 1.812, 28.211], [1.553, 0.895, 28.828], [1.551, 0.893, 25.736], [-1.556, 4.474, 26.319], [-1.554, 4.476, 28.223], [-0.007, 3.581, 28.841], [-0.036, 3.563, 25.713], [3.099, 1.799, 26.307], [3.068, 1.815, 28.2], [4.65, 0.903, 28.849], [4.655, 0.934, 25.718], [1.558, 4.471, 26.315], [1.553, 4.438, 28.261], [3.108, 3.579, 28.843], [3.141, 3.563, 25.654]]}, "superlattice_after_relaxing": {"cell_A": [[6.204, 0.0, 0.0], [-3.102, 5.373, 0.0], [0.0, 0.0, 30.104]], "symbols": ["Al", "N", "Al", "N", "Al", "N", "Al", "N", "Al", "N", "Al", "N", "Al", "N", "Al", "N", "Al", "N", "Al", "N", "Al", "N", "Al", "N", "Al", "N", "Al", "N", "Al", "N", "Al", "N", "Al", "N", "Al", "N", "Al", "N", "Al", "N", "Al", "N", "Al", "N", "Al", "N", "Al", "N", "Al", "N", "Al", "N", "Al", "N", "Ga", "N", "Al", "N", "Al", "N", "Al", "N", "Ga", "N", "Al", "N", "Ga", "N", "Al", "N", "Ga", "N", "Ga", "N", "Al", "N", "Al", "N", "Al", "N", "Al", "N", "Al", "N", "Al", "N", "Al", "N", "Al", "N", "Ga", "N", "Ga", "N", "Al", "N"], "positions_A": [[0.007, 1.794, 1.235], [0.004, 1.792, 3.127], [1.551, 0.895, 3.724], [1.552, 0.896, 0.619], [-0.001, 1.791, 6.206], [-0.001, 1.791, 8.101], [1.551, 0.896, 8.693], [1.551, 0.895, 5.616], [0.001, 1.79, 11.181], [0.001, 1.79, 13.074], [1.551, 0.894, 13.674], [1.551, 0.896, 10.585], [-1.55, 4.478, 1.225], [-1.551, 4.478, 3.122], [0.0, 3.582, 3.72], [-0.002, 3.58, 0.627], [-1.551, 4.477, 6.209], [-1.551, 4.477, 8.102], [0.0, 3.582, 8.695], [-0.0, 3.582, 5.614], [-1.551, 4.479, 11.179], [-1.551, 4.48, 13.07], [-0.005, 3.581, 13.666], [0.001, 3.582, 10.589], [3.096, 1.793, 1.237], [3.098, 1.792, 3.129], [4.653, 0.895, 3.714], [4.653, 0.898, 0.686], [3.103, 1.791, 6.207], [3.103, 1.791, 8.101], [4.653, 0.895, 8.696], [4.653, 0.895, 5.61], [3.101, 1.79, 11.181], [3.1, 1.789, 13.074], [4.653, 0.899, 13.67], [4.653, 0.895, 10.59], [1.551, 4.47, 1.231], [1.551, 4.474, 3.125], [3.102, 3.582, 3.72], [3.105, 3.579, 0.63], [1.551, 4.478, 6.207], [1.551, 4.478, 8.101], [3.102, 3.582, 8.696], [3.103, 3.582, 5.614], [1.551, 4.478, 11.186], [1.55, 4.478, 13.083], [3.106, 3.581, 13.666], [3.101, 3.582, 10.59], [0.003, 1.793, 16.173], [0.034, 1.812, 18.071], [1.552, 0.895, 18.688], [1.55, 0.893, 15.575], [0.008, 1.793, 21.198], [0.006, 1.79, 23.081], [1.552, 0.892, 23.762], [1.553, 0.895, 20.591], [-1.551, 4.479, 16.18], [-1.551, 4.478, 18.087], [-0.007, 3.581, 18.701], [-0.038, 3.563, 15.555], [-1.554, 4.477, 21.194], [-1.586, 4.46, 23.09], [-0.005, 3.583, 23.75], [-0.002, 3.582, 20.601], [3.098, 1.792, 16.171], [3.067, 1.812, 18.066], [4.651, 0.904, 18.71], [4.653, 0.936, 15.563], [3.094, 1.796, 21.208], [3.096, 1.83, 23.102], [4.652, 0.898, 23.747], [4.651, 0.896, 20.663], [1.55, 4.475, 16.178], [1.55, 4.44, 18.126], [3.108, 3.579, 18.697], [3.139, 3.563, 15.555], [1.554, 4.468, 21.205], [1.585, 4.454, 23.107], [3.107, 3.581, 23.745], [3.104, 3.579, 20.593], [0.005, 1.792, 26.31], [0.035, 1.812, 28.204], [1.552, 0.895, 28.819], [1.551, 0.892, 25.73], [-1.556, 4.474, 26.31], [-1.554, 4.475, 28.22], [-0.007, 3.58, 28.832], [-0.036, 3.563, 25.708], [3.099, 1.799, 26.298], [3.067, 1.816, 28.196], [4.652, 0.903, 28.837], [4.655, 0.935, 25.713], [1.559, 4.47, 26.306], [1.554, 4.437, 28.258], [3.109, 3.579, 28.837], [3.141, 3.563, 25.648]]}, "run_times": ["r²SCAN+rVV10 relaxation of a strained layer in VASP, 2 runs (4 to 32 atoms): 98 to 1,155 s each on 16 vCPUs (AMD EPYC, Intel Xeon).", "r²SCAN and HSE06 levels of a strained layer in VASP, 2 runs (4 to 32 atoms): 66 to 995 s each on 16 vCPUs (AMD EPYC).", "r²SCAN levels of a strained layer, without and with spin–orbit coupling, in VASP, 2 runs (4 to 32 atoms): 37 to 772 s each on 16 vCPUs (AMD EPYC, Intel Xeon).", "r²SCAN relaxation of the superlattice in VASP, 2 runs (96 atoms): 440 to 902 s each on 60 vCPUs (AMD EPYC, Intel Xeon)."]}